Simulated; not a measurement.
{"formula": "MgNiFe4O8", "space_group": "C2/m", "property": "electronic permittivity and Born charges", "method": {"name": "HSE06 perturbation theory, with the ions held, on the structure from r²SCAN+U (U = 2.4 eV on Ni and 2.5 eV on Fe), in its magnetic order", "program": "dft", "known_error": "In our tests of HSE06 on 15 magnetic insulators, beside four in which it gave no value or didn't finish, the electronic permittivity was typically 6% from the measured one, and no crystal's mean error was much over 10%, except in two compounds of Eu, whose values were 20 and 51% too high."}, "notes": ["The indices and the reflectance, at normal incidence, hold well below the gap and above the vibrations, and the polarisability is by Clausius and Mossotti's relation. A single permittivity is a mean over directions, and the single index and the reflectance follow from the mean electronic permittivity. The principal indices are listed lowest first, and the birefringence is their spread.", "Tensors have x along a and y in the plane of a and b, and a Born tensor is that of the atom at its site's listed position, with a row for each direction of the field. An element's sites are numbered in the structure's order.", "The structure's stability wasn't tested in HSE06.", "The remaining notes are on the crystal's structure and ground state.", "In our tests on oxides, the gap in r²SCAN with a U missed measured ones by 0.5 eV on average, and was about as often too wide as too narrow.", "r²SCAN+U can choose the wrong magnetic order, or give one to a crystal that really has none."], "values": {"electronic_permittivity": 5.02, "refractive_index": 2.24, "principal_refractive_indices": [2.214, 2.241, 2.264], "birefringence": 0.05, "reflectance_below_the_gap": 0.146, "electronic_polarisability_Å3_per_formula_unit": 20.0, "electronic_permittivity_tensor": [[5.03, 0, 0.11], [0, 5.02, 0], [0.11, 0, 5.0]], "born_charges_e": [{"site": "Mg", "mean": 2.18, "tensor": [[1.94, 0, 0.1], [0, 2.3, 0], [0.04, 0, 2.3]]}, {"site": "Ni", "mean": 1.92, "tensor": [[2.01, 0, -0.11], [0, 2.17, 0], [0.01, 0, 1.58]]}, {"site": "Fe1", "mean": 3.82, "tensor": [[3.99, -0.24, 0.26], [-0.3, 4.09, -0.22], [0.21, -0.26, 3.38]]}, {"site": "Fe2", "mean": 3.27, "tensor": [[3.24, 0, -0.01], [0, 3.05, 0], [-0.01, 0, 3.54]]}, {"site": "O1", "mean": -2.36, "tensor": [[-2.86, 0, 0.72], [0, -2.3, 0], [0.63, 0, -1.92]]}, {"site": "O2", "mean": -2.4, "tensor": [[-1.77, 0, -0.02], [0, -2.16, 0], [0.22, 0, -3.26]]}, {"site": "O3", "mean": -2.19, "tensor": [[-2.29, 0.34, -0.47], [0.53, -2.45, 0.52], [-0.54, 0.48, -1.84]]}]}, "structure": {"cell": {"a": 10.187, "b": 5.934, "c": 5.905, "beta": 124.88}, "sites": [["Mg", "2a", 0, 0, 0], ["Ni", "2c", 0, 0, 0.5], ["Fe", "4f", 0.25, 0.25, 0.5], ["Fe", "4i", 0.3799, 0, 0.1308], ["O", "4i", 0.2472, 0, 0.2627], ["O", "4i", 0.2486, 0, 0.7366], ["O", "8j", 0.0107, 0.2413, 0.2612]], "relaxed_in": "r²SCAN+U (U = 2.4 eV on Ni and 2.5 eV on Fe)", "starting_structure": "a calculated one from the Materials Project"}, "ground_state": {"method": "r²SCAN+U", "program": "dft", "energy_above_hull_meV_per_atom": 1, "magnetic_order": "ferrimagnetic"}, "run_times": {"this_property": ["HSE06 single point (14 atoms, 3×3×3 k-mesh, spin-polarised): 19 s on 16 vCPUs (Intel Xeon).", "HSE06 DFPT permittivity and Born charges with their ground state (14 atoms, 3×3×3 k-mesh, further k-points of its own for the field's response, spin-polarised): 6.0 min on 16 vCPUs (Intel Xeon).", "Together these used 1.7 vCPU-hours."]}}